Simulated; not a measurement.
{"formula": "IrB2", "space_group": "Pmmn", "property": "phonon spectrum", "method": {"name": "harmonic phonons by finite displacements in r²SCAN", "program": "Our DFT code for the forces and phonopy 4.13 for the dynamical matrices, with our own scripts for the force constants, their interpolation and the sums", "known_error": "In our tests of r²SCAN, 11 of 136 crystals with a measured structure had an imaginary mode, and in 7 crystals whose lowest mode was at 20i to 73i cm⁻¹, VASP's lay within 9 cm⁻¹ of it. Those tests had phonopy's usual interpolation, and not this one, which hasn't been tested against measurement. It's least sure for the softest sound waves, which it can make too stiff or too soft, above all in layers, chains or molecules."}, "notes": ["The force constants are from frozen waves at 14 distinct wavevectors, on a superlattice that is at least 12 Å across.", "The electrons are smeared by 0.15 eV, which weakens any anomaly that comes from the Fermi surface.", "The zone's boundary is listed only where a wave doubles the cell.", "In a metal an imaginary mode can depend on the functional: in our test on a compound without moments, one of about 70i cm⁻¹ in r²SCAN was a real 75 in PBEsol.", "The k-points can move a metal's low modes far: in our tests a denser mesh raised one by half in one metal, and made a large imaginary one real in another.", "A negative frequency is an imaginary one.", "Wavevectors q are in the reciprocal axes of the conventional cell.", "The values leave out spin–orbit coupling."], "caution": "Some of these results are doubtful; see the notes after them.", "structure": {"origin_choice": 2, "cell": {"a": 3.142, "b": 4.527, "c": 4.015}, "sites": [["Ir", "2a", 0.25, 0.25, 0.1653], ["B", "4e", 0.25, 0.0505, 0.651]], "relaxed_in": "r²SCAN", "starting_structure": "a calculated one from the Alexandria database"}, "values": {"has_imaginary_modes": true, "most_imaginary_frequency_cm-1": -54, "most_imaginary_at": "q = (1/2, 1/2, 0)", "highest_frequency_cm-1": 827, "optical_frequencies_at_gamma_cm-1": [57, 62, 207, 398, 411, 419, 469, 505, 526, 570, 609, 624, 643, 706, 743], "frequencies_at_zone_boundary_cm-1": {"q = (1/2, 1/2, 0)": [-54, -54, 72, 72, 138, 138, 455, 455, 531, 531, 554, 554, 594, 594, 624, 624, 706, 706], "q = (0, 0, 1/2)": [-18, 67, 86, 123, 168, 168, 398, 411, 463, 487, 496, 522, 546, 582, 595, 637, 735, 827], "q = (1/2, 0, 1/2)": [31, 31, 99, 99, 116, 116, 466, 466, 485, 485, 496, 496, 586, 586, 627, 627, 728, 728], "q = (1/2, 1/2, 1/2)": [53, 53, 140, 140, 156, 156, 426, 426, 558, 558, 560, 560, 579, 579, 612, 612, 750, 750], "q = (0, 1/2, 1/2)": [66, 66, 103, 103, 165, 165, 422, 422, 478, 478, 491, 491, 588, 588, 646, 646, 717, 717], "q = (1/2, 0, 0)": [91, 91, 124, 124, 149, 149, 465, 465, 509, 509, 510, 510, 606, 606, 657, 657, 714, 714], "q = (0, 1/2, 0)": [93, 93, 109, 109, 147, 147, 445, 445, 502, 502, 503, 503, 597, 597, 675, 675, 688, 688]}, "dispersion_cm-1": {"(ζ, 0, 0)": {"ζ = 0": [0, 0, 0, 57, 62, 207, 398, 411, 419, 469, 505, 526, 570, 609, 624, 643, 706, 743], "ζ = 1/8*": [31, 44, 70, 78, 81, 201, 399, 432, 442, 474, 505, 528, 574, 618, 623, 646, 708, 732], "ζ = 1/4*": [56, 82, 105, 107, 113, 186, 417, 459, 484, 487, 501, 528, 584, 618, 636, 652, 712, 716], "ζ = 3/8*": [71, 110, 115, 122, 127, 169, 441, 485, 489, 502, 505, 522, 597, 612, 650, 657, 711, 715], "ζ = 1/2": [91, 91, 124, 124, 149, 149, 465, 465, 509, 509, 510, 510, 606, 606, 657, 657, 714, 714]}, "(0, ζ, 0)": {"ζ = 0": [0, 0, 0, 57, 62, 207, 398, 411, 419, 469, 505, 526, 570, 609, 624, 643, 706, 743], "ζ = 1/12*": [-11, 21, 37, 61, 75, 205, 403, 416, 422, 468, 506, 526, 569, 614, 622, 644, 706, 740], "ζ = 1/8*": [5, 31, 54, 65, 86, 202, 410, 419, 428, 467, 508, 525, 568, 620, 620, 646, 707, 736], "ζ = 1/4*": [45, 60, 81, 94, 118, 186, 427, 443, 456, 461, 511, 521, 570, 613, 642, 650, 707, 721], "ζ = 3/8*": [79, 81, 92, 115, 138, 163, 436, 453, 479, 484, 511, 515, 582, 608, 659, 663, 699, 703], "ζ = 1/2": [93, 93, 109, 109, 147, 147, 445, 445, 502, 502, 503, 503, 597, 597, 675, 675, 688, 688]}, "(0, 0, ζ)": {"ζ = 0": [0, 0, 0, 57, 62, 207, 398, 411, 419, 469, 505, 526, 570, 609, 624, 643, 706, 743], "ζ = 1/8*": [-19, 24, 65, 79, 83, 201, 395, 417, 425, 469, 506, 522, 574, 602, 626, 636, 716, 747], "ζ = 1/6*": [-19, 31, 70, 92, 100, 196, 393, 416, 434, 470, 506, 518, 576, 596, 628, 631, 722, 753], "ζ = 1/4*": [-17, 44, 78, 108, 134, 186, 392, 413, 452, 470, 509, 510, 581, 582, 618, 631, 730, 773], "ζ = 3/8*": [-16, 60, 85, 120, 159, 174, 394, 411, 464, 479, 500, 518, 556, 590, 595, 635, 734, 810], "ζ = 1/2": [-18, 67, 86, 123, 168, 168, 398, 411, 463, 487, 496, 522, 546, 582, 595, 637, 735, 827]}}, "density_of_states": {"bin_width_cm-1": 50, "percent_of_modes": [3, 11, 12, 7, 0, 0, 0, 0, 8, 11, 14, 9, 13, 2, 9, 1, 0], "percent_imaginary": 0.9}, "mean_frequency_cm-1": null, "zero_point_energy_meV_per_atom": null, "vibrational_entropy_J_per_K_mol_atoms": null, "isochoric_heat_capacity_J_per_K_mol_atoms": null}, "ground_state": {"method": "r²SCAN", "program": "our DFT code", "energy_above_hull_meV_per_atom": 59, "magnetic_order": "none"}, "notes_on_the_results": {"notes": ["For the interpolation, each force constant is shared among its pair's periodic images, with weights that fall as the seventh power of their distance, and the shares are then adjusted to meet Born and Huang's conditions of rotational invariance and zero stress. That leaves the modes at the superlattice's own wavevectors as they were calculated.", "The imaginary modes weren't calculated again with more k-points, although too few can make one where the bands are steep.", "There are imaginary modes at 2 of the 14 wavevectors that were calculated. The lowest calculated mode is 54i cm⁻¹ at q = (1/2, 1/2, 0). It has 97% of its kinetic energy on Ir. Ir moves furthest. So the crystal, as calculated, would distort at 0 K, unless zero-point motion prevents it. Heat can make such a structure stable, which harmonic phonons can't show. The interpolation between the waves goes down to 68i cm⁻¹, which may be its own error.", "The sums over the modes don't count as values, since they need every mode to be real. With every imaginary mode, which is 0.9% of all, taken as a real one of the same size, the sums over the zone give a mean frequency of 413 cm⁻¹, a zero-point energy of 76.8 meV per atom, and at 298 K an entropy of 19.5 and a heat capacity of 17.4 J/(K·mol of atoms). The lowest gap in the spectrum runs from 207 to 392 cm⁻¹.", "The dispersion's lines are in the reciprocal axes of the conventional cell, and run from Γ up to the wave that doubles the primitive cell. A point with * is interpolated, which is least sure for the lowest branches, and can make a real mode imaginary, or an imaginary one real. Here the interpolation may well make the lowest modes too soft."]}, "run_times": {"this_property": ["Our DFT code, r²SCAN single point (6 atoms, 1,440 k-points): 15 s on 4 vCPUs (Intel Xeon).", "Our DFT code, r²SCAN single point, 58 runs: from 7 s (6 atoms, 1,440 k-points) to 78 s (24 atoms, 360 k-points) on 16 vCPUs, summing to 25 min.", "phonopy, phonon spectrum and thermal properties from given force constants (6 atoms): 2 s on 4 vCPUs (Intel Xeon).", "phonopy, phonon spectrum and thermal properties from given force constants (6 atoms): 2 s on 1 vCPU (Intel Xeon).", "phonopy, phonon density of states from given force constants (6 atoms): 1 s on 1 vCPU (Intel Xeon).", "phonopy, phonon dispersion from given force constants (6 atoms): 1 s on 1 vCPU (Intel Xeon).", "Together these used 6.7 vCPU-hours."]}}